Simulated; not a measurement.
{"formula": "CuAuSe4", "space_group": "P2_1/m", "property": "effective masses", "method": {"name": "r²SCAN without spin–orbit coupling or phonons, as the bare bands' conductivity masses, averaged over each edge's carriers at 300 K", "program": "The DFT code and BoltzTraP2 26.3.1"}, "notes": ["A carrier's mass is the harmonic mean over directions.", "The distance to the next band is the least at one k-point, among the states within 0.1 eV of the edge.", "Spin–orbit coupling on its heavy atoms can change the masses markedly.", "Coordinates of k are in the reciprocal axes of the conventional cell.", "The remaining notes are on the crystal's structure and ground state.", "r²SCAN puts Cu's and Ag's filled d levels too high, so such a compound's gap is typically 0.6 to 1.1 eV too narrow, and can close."], "caution": "Some of these results are doubtful; see the notes after them.", "structure": {"cell": {"a": 4.488, "b": 7.453, "c": 8.124, "beta": 93.62}, "sites": [["Cu", "2e", 0.4605, 0.25, 0.3385], ["Au", "2a", 0, 0, 0], ["Se", "2e", 0.5676, 0.25, 0.632], ["Se", "2e", 0.6541, 0.25, 0.0675], ["Se", "4f", 0.1038, 0.4995, 0.3054]], "relaxed_in": "r²SCAN", "starting_structure": "a measured one from the Crystallography Open Database"}, "values": {"electron_mass_mₑ": 0.35, "electron_masses_by_direction_mₑ": {"at 4° from c": 0.16, "at 4° from the normal to the bc plane": 0.59, "along b": 1.8}, "electron_density_of_states_mass_mₑ": 0.61, "effective_density_of_conduction_states_at_300_K_per_cm3": 1.2e+19, "conduction_bottom_at": "Γ", "distance_to_the_next_conduction_band_eV": 0.84, "hole_mass_mₑ": 0.57, "hole_masses_by_direction_mₑ": {"along b": 0.36, "at 25° from a": 0.51, "at 25° from the normal to the ab plane": 1.8}, "hole_density_of_states_mass_mₑ": 0.91, "effective_density_of_valence_states_at_300_K_per_cm3": 2.2e+19, "valence_top_at": "near k = (0.51, 0, −0.42)", "distance_to_the_next_valence_band_eV": 0.06}, "ground_state": {"method": "r²SCAN", "program": "dft", "energy_above_hull_meV_per_atom": 0, "magnetic_order": "none"}, "notes_on_the_results": {"notes": ["The gap of these bands, 0.11 eV, is well under HSE06's with spin–orbit coupling, 0.51, so a light band's mass is probably too light."], "on_the_method": {"known_error": "These bands' gap is far from HSE06's, which our tests don't cover, and a light band's mass can then be off by a factor of two or more."}}, "run_times": {"this_property": ["r²SCAN single point with band energies, 6 runs (12 atoms, 90 k-points): from 10 s (bands at 63 k-points) to 21 s (bands at 320 k-points) on 16 vCPUs (AMD EPYC), summing to 93 s.", "r²SCAN single point with band energies (12 atoms, 90 k-points, bands at 1 k-point): 20 s on 4 vCPUs (AMD EPYC).", "BoltzTraP2, band interpolation and Boltzmann transport (12 atoms, 4 bands, 605 irreducible k-points): 29 s on 4 vCPUs (Intel Xeon).", "Together these used 28 vCPU-minutes."]}}